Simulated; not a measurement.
{"formula": "Rb3ScS3", "space_group": "C2/m", "property": "refractive index and optical absorption", "method": {"name": "r²SCAN+rVV10 by independent particles, moved to HSE06's gap, without excitons, local fields, phonons or spin–orbit coupling", "program": "dft", "known_error": "In our tests on 54 crystals with direct gaps over 1.2 eV, it missed the refractive index measured below the gap by 3% on average, while Abbe numbers were about a quarter too high, and absorption near the edge was often only half the measured."}, "notes": ["The onsets share the error of HSE06's gap. In our tests on 150 semiconductors to which it gave 1 to 4 eV, HSE06 missed the measured gap by 0.3 eV on average, and was up to about 1 eV too narrow in ionic ones.", "The remaining notes are on the crystal's structure and ground state.", "The gap in r²SCAN+rVV10 is typically 20 to 30% too narrow, by our tests."], "structure": {"cell": {"a": 8.913, "b": 13.478, "c": 7.936, "beta": 101.42}, "sites": [["Rb", "4g", 0, 0.1787, 0], ["Rb", "4h", 0, 0.2539, 0.5], ["Rb", "4i", 0.3833, 0, 0.1399], ["Sc", "4i", 0.1717, 0, 0.6436], ["S", "4i", 0.0992, 0, 0.3236], ["S", "8j", 0.2006, 0.3549, 0.2268]], "relaxed_in": "r²SCAN+rVV10", "starting_structure": "a calculated one, made by putting other elements into a structure from the Materials Project or the Crystallography Open Database and relaxing it with the learned potential PET-OMat"}, "values": {"refractive_index_at_long_wavelengths": 1.86, "electronic_permittivity": 3.46, "refractive_index_at_589_nm": 1.93, "refractive_index_at_589_nm_by_polarisation": {"at 30° from c": 1.87, "along b": 1.94, "at 42° from a": 1.96}, "birefringence_at_long_wavelengths": 0.075, "birefringence_at_589_nm": 0.088, "abbe_number": 18, "onset_of_direct_absorption_at_1_per_μm_eV": 4.06, "onset_above_band_gap_eV": 0.45, "onset_of_direct_absorption_at_10_per_μm_eV": 4.59, "direct_absorption_at_589_nm_per_μm": 0, "efficiency_of_an_ideal_solar_cell_0.5_μm_thick_by_direct_absorption_percent": 0.1}, "ground_state": {"method": "r²SCAN+rVV10", "program": "dft", "energy_above_hull_meV_per_atom": 0, "magnetic_order": "none"}, "notes_on_the_results": {"notes": ["Every transition is moved up by 0.72 eV, which makes the least direct gap 3.66 eV, as in HSE06. The band gap in HSE06 is 3.61 eV, and without phonons nothing is absorbed between the two.", "The transition across r²SCAN+rVV10's least direct gap, at Γ, is forbidden or nearly so: its Kane energy 2|p|²/m is under 0.01 eV. The first transition at that point whose mean Kane energy is 1 eV or more lies 1.24 eV higher.", "Direct absorption that is under 1 per μm, but can still matter in a thick piece, begins at the least direct gap of 3.66 eV.", "Some polarisation reaches 1 per μm at 4.04 eV, and at 4.38 eV all of them do, a spread of 0.34 eV. The first polarisation lies at 38° from a and the last along b, 90° apart.", "Up to 11 eV, the mean ε₂, smoothed by 0.1 eV, has peaks of 5.2 at 5.4 eV and 3.4 at 7.2 eV."]}, "run_times": {"this_property": ["HSE06 single point with band energies (14 atoms, 3×3×3 k-mesh, bands at 7 k-points): 33 s on 16 vCPUs (Intel Xeon).", "r²SCAN+rVV10 single point with independent-particle optics (14 atoms, 48 k-points, 147 bands, k·p interpolation between the k-points): 1.8 min on 4 vCPUs (Intel Xeon).", "r²SCAN+rVV10 single point with independent-particle optics (14 atoms, 48 k-points, 1 k-point for the optics, 43 empty bands): 52 s on 4 vCPUs (Intel Xeon).", "Together these used 19 vCPU-minutes."]}}